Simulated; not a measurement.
{"formula": "AgGaS2", "space_group": "I-42d", "property": "point defect", "of": {"defect": "Sr on Ag's site"}, "method": {"name": "r²SCAN supercell at one k-point, searched from several starting structures in PBEsol, corrected for its size, and set against HSE06's band edges, with the energies of the states that are stable or nearly so from a larger supercell of 96 atoms", "program": "VASP 6.6.1, with our DFT code for the band edges and the permittivity, and pydefect 0.10.1 for the correction", "known_error": "Twenty donors' levels were 0.15 eV from measured ones on average, but the seven deeper than 0.1 eV were 0.4 off and the worst 1.4; formation energies were 0.5 eV off for Schottky and Frenkel pairs, nearly all in halides, and a like calculation of neutral oxygen vacancies was 0.8 eV off; those tests had no larger supercell."}, "notes": ["Charges from +1 to −1 were calculated, in a supercell of 48 atoms whose images lie 10.5 Å apart. There, at one mean-value k-point, away from Γ, VASP relaxed 13 defect structures with PBEsol, and then, with r²SCAN, the best at each charge that the defect held. A relaxation stops, often at its first step in the second functional, once it is predicted to gain under 4 meV more in the first or 8 meV in the second, and that gain is counted. One that runs out of steps may have up to 50 meV left. The size correction (after Kumagai and Oba) uses a static permittivity of 9.0 to 9.1 by axis.", "Only the nearest neighbours are listed, so longer bonds may be left out.", "The remaining notes are on the crystal's structure and ground state.", "r²SCAN puts Cu's and Ag's filled d levels too high, so such a compound's gap is typically 0.6 to 1.1 eV too narrow, and can close."], "structure": {"cell": {"a": 5.756, "c": 10.392}, "sites": [["Ag", "4a", 0, 0, 0], ["Ga", "4b", 0, 0, 0.5], ["S", "8d", 0.2893, 0.25, 0.125]], "relaxed_in": "r²SCAN", "starting_structure": "a calculated one from the Materials Project"}, "values": {"host_band_gap_eV": 2.25, "stable_charges": [1, 0], "transition_levels": [{"charges": "+1/0", "above_valence_band_eV": 2.22, "below_conduction_band_eV": 0.03, "kind": "shallow donor"}], "formation_energy_with_fermi_level_at_valence_band_top_eV": {"+1": 0.22, "0": 2.43, "-1": 5.46}, "formation_energy_with_fermi_level_in_mid_gap_eV": 1.34, "growth_for_these_energies": {"favours_the_defect": "most", "chemical_potentials_from_elements_at_0_K_eV": {"Sr": -4.58, "Ag": 0.0}, "in_equilibrium_with": ["elemental Ag", "solid SrGa₂S₄ from the Materials Project"]}}, "ground_state": {"method": "r²SCAN", "program": "our DFT code", "energy_above_hull_meV_per_atom": 0, "magnetic_order": "none"}, "notes_on_the_results": {"notes": ["Aligned by the mean electrostatic potential, HSE06's valence-band top lies 0.49 eV below r²SCAN's, and its conduction-band bottom 0.22 eV above r²SCAN's, whose gap is 1.54 eV with the supercell's settings. Unless it is said below, a deep level stays put while those edges move, so its depth changes by that edge's shift.", "With r²SCAN, VASP also relaxed the states that are stable or nearly so in a larger supercell, of 96 atoms whose images lie 13.2 Å apart, and corrected them likewise. That changed their energies by +0.02 eV at +1. The results include those changes, while the structures and any other state's energy are the first cell's. Counting from the valence-band top, the first cell alone gave (+1/0) shallow, about 0.032 eV from the conduction-band bottom by a hydrogen-like model.", "The level (+1/0) is shallow: no deeper state of its electron was found by a search that began in PBEsol, and a hydrogen-like model with a calculated band mass of 0.19 free-electron masses binds it by roughly 0.032 eV. No negative state was found to be stable in the gap (though the crossing (+1/−1) lies only 0.37 eV inside the conduction band).", "At a charge of +1, it has 4 S at 2.82 Å, where Ag had 4 S at 2.56 Å.", "At a charge of −1 it or the atoms near it can rearrange, but the best such structure that was found misses being stable by 0.78 eV where it comes nearest: it has 5 S at 2.79 to 3.34 Å, 1 Ag at 3.29 Å and 1 Ga at 3.40 Å, where Ag had 4 S at 2.56 Å, and lies 1.0 Å off the site, and one S atom has moved 1.0 Å off its site.", "At a charge of −1 the extra electrons spread widely from each of the search's usual starting structures that settled in PBEsol, whose conduction band lies too low. So four distorted starting structures were relaxed again at a k-point where that band lies 0.58 eV higher. The lowest structure that kept those electrons localised was relaxed in r²SCAN at the usual k-point, and kept them there too.", "The remaining notes are on the crystal's structure and ground state.", "The crystal's relaxation began in space group Cc with 8 atoms in the primitive cell, and ended within 0.03 Å of the higher symmetry of space group I-42d."]}, "run_times": {"this_property": ["Our DFT code, r²SCAN single point, 2 runs (8 atoms): 5 s (60 k-points) and 11 s (245 k-points) on 4 vCPUs (AMD EPYC).", "Our DFT code, HSE06 single point with band energies (8 atoms, 60 k-points, bands at 5 k-points): 75 s on 16 vCPUs (AMD EPYC).", "Our DFT code, r²SCAN single point with band energies (8 atoms, 5×5×5 k-mesh, bands at 4 k-points): 12 s on 4 vCPUs (AMD EPYC).", "Our DFT code, r²SCAN DFPT Γ-point phonons, permittivity and Born charges with their ground state (8 atoms, 100 k-points, further k-points of its own for the field's response): 51 s on 16 vCPUs (AMD EPYC).", "pydefect, finite-size charge corrections, 15 runs: 2 to 3 s each on 4 vCPUs, summing to 37 s.", "Its runs, timed or not, include those on the perfect crystal, and any on an element, but not those behind its hull of competing phases."]}}